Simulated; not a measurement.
{"formula": "Cs2CuICl6", "space_group": "I4/mmm", "property": "relaxed structure and formation energy", "method": {"name": "r²SCAN+rVV10", "program": "dft"}, "notes": ["A learned potential took the relaxation's first steps, and DFT finished it. No distortion of lower symmetry was looked for, except any that an order of spins or orbitals brings, so the crystal may be unstable against one.", "The values with spin–orbit coupling rest on a further run, with no atom moved. All the others leave it out.", "The hull is built from a list of measured and predicted phases of these elements, in the same method. Most of those were relaxed by a learned potential and then loosely by DFT, which in a few left the potential's cell as it was.", "In our tests the cohesive energies of 22 transition metals missed by 0.4 eV per atom on average, and a compound carries its elements' errors in proportion.", "A label such as Cl1 counts that element's sites, in the structure's order.", "The formation energy is relative to bcc Cs, fcc Cu, solid I₂ and Cl₂ molecules.", "Our list of phases has no other structure of this formula, so none was compared.", "Its two gaps alone don't show whether spin–orbit coupling has inverted the bands.", "r²SCAN+rVV10 puts Cu's and Ag's filled d levels too high, so such a compound's gap is typically 1 to 2 eV too narrow, and can close.", "With spin–orbit coupling a gap in r²SCAN+rVV10 is usually too narrow, unless the bands are inverted, so it needn't be nearer the real one than the gap without."], "caution": "Some of these results are doubtful; see the notes after them.", "values": {"formation_energy_eV_per_atom": -1.315, "energy_above_hull_meV_per_atom": 32, "cohesive_energy_eV_per_atom": 2.82, "band_gap_eV": 0.34, "gap_is_direct": false, "least_direct_gap_eV": 0.41, "density_g_per_cm3": 3.59, "volume_Å3_per_atom": 30.93, "magnetic_order": "none", "formation_energy_with_spin_orbit_eV_per_atom": -1.319, "band_gap_with_spin_orbit_eV": 0.2, "least_direct_gap_with_spin_orbit_eV": 0.26, "dimensions_of_bonding": 3, "is_polar": false, "nearest_neighbours_Å": {"Cu–Cl": 2.21, "I–Cl": 2.52, "Cs–Cl": 3.81}, "neighbours": {"Cs": "12 Cl (4 at 3.81 and 8 at 3.82 Å) [distorted CsCl₁₂ cuboctahedron]", "Cu": "6 Cl (4 at 2.21 and 2 at 2.82 Å) [CuCl₆ octahedron, uneven bonds]", "I": "2 Cl at 2.52 Å (180° apart)", "Cl1": "1 I at 2.52 Å, 1 Cu at 2.82 Å (I–Cl–Cu 180°) and 4 Cs at 3.81 Å", "Cl2": "1 Cu at 2.21 Å and 4 Cs at 3.82 Å"}, "lowest_mixture_of_other_formulas": [{"formula": "CsCuCl3", "space_group": "P6_122", "share_of_atoms": 0.5, "formation_energy_eV_per_atom": -1.479, "structure_is_from": "the Materials Project"}, {"formula": "CsICl4", "space_group": "C2/c", "share_of_atoms": 0.3, "formation_energy_eV_per_atom": -1.102, "structure_is_from": "Alexandria"}, {"formula": "CsICl2", "space_group": "R-3m", "share_of_atoms": 0.2, "formation_energy_eV_per_atom": -1.385, "structure_is_from": "the Materials Project"}], "energy_above_that_mixture_meV_per_atom": 32}, "structure": {"cell": {"a": 7.612, "c": 10.676}, "sites": [["Cs", "4d", 0, 0.5, 0.25], ["Cu", "2a", 0, 0, 0], ["I", "2b", 0, 0, 0.5], ["Cl", "4e", 0, 0, 0.2638], ["Cl", "8h", 0.2051, 0.2051, 0]], "relaxed_in": "r²SCAN+rVV10", "before_relaxation": {"source": "a calculated one from the Alexandria database", "space_group": "I4/mmm", "cell": {"a": 7.789, "c": 11.196}, "sites": [["Cs", "4d", 0, 0.5, 0.25], ["Cu", "2a", 0, 0, 0], ["I", "2b", 0, 0, 0.5], ["Cl", "4e", 0, 0, 0.2732], ["Cl", "8h", 0.2019, 0.2019, 0]]}}, "notes_on_the_results": {"notes": ["With a gap as narrow as this crystal's, r²SCAN+rVV10 can put the wrong valley lowest, as it does in Ge.", "No moments survive from a start with parallel spins.", "The band gap is indirect, from the zone-boundary point k = (0.5, 0.5, 0) to the zone-boundary point k = (0, 0, 1). The least direct gap lies at the zone-boundary point k = (0.5, 0.5, 0). Here k is in the reciprocal axes of the conventional cell."], "on_the_method": {"known_error": "On compounds with a large volume per atom in our tests, it missed measured formation enthalpies by 0.06 eV per atom and volumes by 1.7% on average. Its competing phases and elements may have used any of our builds. Put on one zero, their energies agreed within 0.13 meV per atom in nine of ten, but about one magnetic run in fifty ended in another state."}}, "run_times": {"relaxation_and_ground_state": ["The learned potential PET-MAD, first guess at the structure, which DFT may not use (10 atoms): 18 s on 4 vCPUs (AMD EPYC).", "r²SCAN+rVV10 single point, 6 runs (10 atoms): from 5 s (75 k-points, light settings) to 11 s (128 k-points) on 4 vCPUs (AMD EPYC), summing to 46 s.", "r²SCAN+rVV10 relaxation (10 atoms, 75 k-points, 7 steps): 8 s on 16 vCPUs (Intel Xeon).", "r²SCAN+rVV10 single point with band energies (10 atoms, 75 k-points, bands at 61 k-points): 8 s on 16 vCPUs (Intel Xeon).", "r²SCAN+rVV10 single point with band energies, 2 runs (10 atoms, 75 k-points): 6 s (bands at 10 k-points) and 8 s (bands at 28 k-points) on 4 vCPUs (AMD EPYC).", "r²SCAN+rVV10+SOC single point with band energies, 2 runs (10 atoms, 75 k-points): 8 s (bands at 9 k-points) and 15 s (with a search for the band edges over many further k-points) on 16 vCPUs (Intel Xeon).", "Together these used 16 vCPU-minutes."]}}